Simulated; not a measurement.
{"formula": "CsTmS2", "space_group": "R-3m", "property": "point defect", "of": {"defect": "Tm on Cs's site"}, "method": {"name": "HSE06 supercell at one k-point, with the atoms held where r²SCAN+rVV10 left them after a search in PBEsol, and corrected for its size, with the 4f electrons of Tm held in the core, as many as Tm³⁺ has", "program": "VASP 6.6.1, with our DFT code for the band gap and the permittivities, and pydefect 0.10.1 for the correction", "known_error": "This sort of defect wasn't checked systematically, but donors' levels deeper than 0.1 eV were 0.3 eV from measured ones on average, and anion vacancies' 0.5 eV; any level at which the 4f shell of Tm gains or loses an electron is missing, and so is any charge that needs one."}, "notes": ["Charges from +2 to −4 were calculated, in a supercell of 48 atoms whose images lie 11.5 Å apart. There, at one mean-value k-point, away from Γ, VASP relaxed 31 defect structures with PBEsol, and then, with r²SCAN+rVV10, the best at each charge that the defect held. A relaxation stops, often at its first step in the second functional, once it is predicted to gain under 4 meV more in the first or 8 meV in the second, and that gain is counted. One that runs out of steps may have up to 50 meV left. The size correction (after Kumagai and Oba) uses a static permittivity of 8.8 to 12.7 by axis.", "Each charge's spin was chosen at a k-point that splits degenerate levels, and in PBEsol unless another came close there, so a higher one may be the true one. Only the nearest neighbours are listed, so longer bonds may be left out.", "The remaining notes are on the crystal's structure and ground state.", "Tm is calculated as trivalent, with its 4f electrons held in the core, so their moment and levels are left out. Its PAW file is pslibrary's, regenerated with an added f projector that was set by agreement with VASP.", "Tm's empty 4f level may really lie below the conduction band, and narrow the gap.", "The gap in r²SCAN+rVV10 is usually too narrow, unless a real 4f level lies inside it."], "caution": "Some of these results are doubtful; see the notes after them.", "values": {"host_band_gap_eV": 3.0, "stable_charges": [2, 1, 0], "transition_levels": [{"charges": "+2/+1", "above_valence_band_eV": 2.32, "below_conduction_band_eV": 0.68}, {"charges": "+1/0", "above_valence_band_eV": null, "below_conduction_band_eV": null}]}, "structure": {"cell": {"a": 3.995, "c": 23.999}, "sites": [["Cs", "3a", 0, 0, 0], ["Tm", "3b", 0, 0, 0.5], ["S", "6c", 0, 0, 0.2269]], "relaxed_in": "r²SCAN+rVV10", "starting_structure": "a calculated one from the Materials Project"}, "ground_state": {"method": "r²SCAN+rVV10", "program": "our DFT code", "energy_above_hull_meV_per_atom": 0, "magnetic_order_without_4f_moments": "none"}, "notes_on_the_results": {"notes": ["VASP then ran HSE06 on five of the defect's structures and on the perfect cell, with the atoms held. Those are the states that were stable in r²SCAN or might become so, and the hybrid hasn't tested any other charge. The valence-band top is the perfect cell's highest level, moved by r²SCAN's step from its k-point to the true top, and the gap of 3.0 eV is HSE06's by our DFT code. The 4f electrons of Tm are held in the core, so any band edge, level or trapping that they would bring is left out.", "A carrier is widely spread in the hybrid. In so small a cell its exchange with itself and the size correction then make its level too deep, so that isn't settled.", "As the Fermi level rises through the gap, the defect's charge goes from +2 to +1, then 0. (+2/+1) lies 2.32 eV above the valence-band top and 0.68 eV below the conduction-band bottom. (+1/0) isn't settled, and came out 2.87 eV above the valence-band top and 0.13 eV below the conduction-band bottom. No negative state was found to be stable in the gap (though the crossing (0/−1) lies only 0.13 eV inside the conduction band).", "Counting from the valence-band top, the study from r²SCAN+rVV10's energies, in the same gap, has (+2/+1) at 2.22 eV; (+1/0) not settled. That study's energy at a charge of +1 isn't plain r²SCAN's, whose self-interaction tends to spread a carrier. The trapped electron's energy is taken from its orbital, as calculated in the same structure without that carrier.", "At a charge of +2, it has 3 S at 2.51 Å, where Cs had 6 S at 3.44 Å and 6 Cs at 4.00 Å (of which 6 Cs are now 4.21 to 4.23 Å away and 3 S are now 4.18 Å away), and lies 1.1 Å off the site. At a charge of +1, with one unpaired electron and 76% of the atoms' spin on one Tm, it has 3 S at 2.51 Å and 2 Cs at 4.19 Å, where Cs had 6 S at 3.44 Å and 6 Cs at 4.00 Å (of which 4 Cs are now 4.20 to 4.23 Å away and 3 S are now 4.68 Å away), and lies 1.5 Å off the site. At a charge of 0, with two unpaired electrons and 53% of the atoms' spin on one Tm, it has 3 S at 2.53 Å and 3 Cs at 4.16 to 4.19 Å, where Cs had 6 S at 3.44 Å and 6 Cs at 4.00 Å (of which 3 Cs are now 4.21 Å away and 3 S are now 4.70 Å away), and lies 1.5 Å off the site.", "At a charge of 0 a carrier has a wide orbital, which in so small a cell gains up to 0.10 eV too much by exchange with itself, so it may be bound that much less. With self-interaction taken out, the study in r²SCAN traps an electron 0.78 eV from the conduction-band bottom, at a charge of +1. Methods can differ by half an eV or more on such a carrier, even on one structure.", "HSE06 often makes so wide a gap too narrow, by a few tenths of an eV or, in the widest, by over 2 eV, so levels may lie further from one edge or both than is given, and one just inside the true gap may be missed.", "Another form of this crystal is 2 meV per atom lower, so this one may be unstable to a distortion that this supercell can't hold."]}, "run_times": {"this_property": ["Our DFT code, r²SCAN single point, 2 runs (4 atoms): 5 s (100 k-points) and 6 s (392 k-points) on 4 vCPUs (AMD EPYC).", "Our DFT code, r²SCAN single point with band energies, 3 runs (4 atoms): from 6 s (100 k-points, bands at 13 k-points) to 7 s (100 k-points, bands at 60 k-points) on 4 vCPUs (AMD EPYC), summing to 19 s.", "Our DFT code, HSE06 single point with band energies (4 atoms, 100 k-points, bands at 1 k-point): 16 s on 16 vCPUs (AMD EPYC).", "Our DFT code, r²SCAN DFPT Γ-point phonons, permittivity and Born charges with their ground state (4 atoms, 100 k-points, 240-point k-mesh for the field's response in a reduced basis, 1,600-point k-mesh for the sum of the electric susceptibility): 3.3 min on 4 vCPUs (AMD EPYC).", "pydefect, finite-size charge corrections, 37 runs: 2 s each on 4 vCPUs, summing to 74 s.", "Its runs, timed or not, include those on the perfect crystal, and the semilocal search for the defect's structures."]}}